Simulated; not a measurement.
{"formula": "HfRh3B", "space_group": "Pm-3m", "property": "Seebeck coefficient against doping and temperature", "of": {"carriers": "holes"}, "method": {"name": "Boltzmann equation at a constant relaxation time, on r²SCAN's bands with spin–orbit coupling", "program": "The DFT code and BoltzTraP2 26.3.1", "known_error": "In our tests on six undoped semimetals at 300 K, it had the wrong sign in four, and missed the measured coefficients by 9 to 177 μV/K. In later tests with the DFT code on ScAs and WSi₂, whose bands overlap by over 1 eV, it had the right signs, and missed their small coefficients by up to 7 μV/K. In our tests on 18 doped crystals with gaps under 1 eV in r²SCAN, it missed 76 measured coefficients by 24 μV/K in the median, and nine in ten by under 100."}, "notes": ["BoltzTraP2 interpolated the bands from 202 k-points that symmetry leaves distinct, and misses further points near the edges by about 1 meV.", "The undoped values hang on the gap, and the coefficient above all on the assumption that electrons and holes have the same relaxation time.", "Each mass is that of one parabolic band with as many holes and the same conductivity or Seebeck coefficient. Those are of the holes alone, and count the undoped crystal's own among them.", "While one sign of carrier conducts, the coefficient depends on how the relaxation time changes with energy, and not on its length. The second set of values has scattering in proportion to the density of states, which in doped crystals missed measurements by more, nearly always falling short, and sometimes had the wrong sign.", "Doping only moves the Fermi level in the static crystal's bands, which is crude at 10²¹ per cm³. Phonon drag and polarons are left out, and whether the crystal can be so doped or so heated isn't calculated."], "caution": "Some of these results are doubtful; see the notes after them.", "structure": {"cell": {"a": 4.096}, "sites": [["Hf", "1a", 0, 0, 0], ["Rh", "3c", 0, 0.5, 0.5], ["B", "1b", 0.5, 0.5, 0.5]], "relaxed_in": "r²SCAN", "starting_structure": "a calculated one from the Materials Project"}, "values": {"net_doping_per_cm3": [1e+18, 1e+19, 1e+20, 1e+21], "seebeck_coefficient_microvolt_per_K": {"300 K": [5, 57, 229, 111], "600 K": [-12, -2, 102, 176], "900 K": [-20, -15, 34, 188]}, "seebeck_coefficient_with_scattering_by_density_of_states_microvolt_per_K": {"300 K": [-142, -153, -128, 60], "600 K": [-95, -99, -124, -47], "900 K": [-73, -74, -88, -110]}, "conductivity_over_relaxation_time_1e18_per_ohm_m_s": {"300 K": [2.1, 2.1, 4.2, 30], "600 K": [7.2, 7.1, 7.2, 27], "900 K": [14, 14, 13, 27]}, "undoped_seebeck_coefficient_microvolt_per_K": {"300 K": 0, "600 K": -13, "900 K": -20}, "undoped_seebeck_coefficient_with_scattering_by_density_of_states_microvolt_per_K": {"300 K": -140, "600 K": -95, "900 K": -73}, "undoped_conductivity_over_relaxation_time_1e18_per_ohm_m_s": {"300 K": 2.1, "600 K": 7.3, "900 K": 14}, "undoped_carriers_of_each_sign_per_cm3": {"300 K": 1.6e+19, "600 K": 5.8e+19, "900 K": 1.3e+20}, "fermi_level_below_the_valence_band_top_eV": {"300 K": [-0.07, -0.06, -0.02, 0.06], "600 K": [-0.13, -0.13, -0.09, 0.03], "900 K": [-0.19, -0.19, -0.16, -0.01]}, "conductivity_mass_in_electron_masses": {"300 K": [0.74, 0.74, 0.76, 0.94], "600 K": [0.97, 0.97, 0.97, 1.1], "900 K": [1.1, 1.1, 1.1, 1.2]}, "seebeck_mass_in_electron_masses": {"300 K": [4.0, 4.0, 4.0, 4.1], "600 K": [4.2, 4.2, 4.2, 4.2], "900 K": [4.2, 4.2, 4.2, 4.2]}, "highest_power_factor_over_relaxation_time_1e10_W_per_m_K2_s": {"300 K": 39, "600 K": 84, "900 K": 95}, "doping_at_that_power_factor_per_cm3": {"300 K": 5e+20, "600 K": 1e+21, "900 K": 1e+21}, "seebeck_coefficient_at_that_power_factor_microvolt_per_K": {"300 K": 148, "600 K": 176, "900 K": 188}, "gap_of_these_bands_eV": 0.05}, "ground_state": {"method": "r²SCAN", "program": "dft", "energy_above_hull_meV_per_atom": 43, "magnetic_order": "none"}, "notes_on_the_results": {"notes": ["The undoped crystal's own electrons and holes change the coefficient by 10 μV/K or more up to 10²⁰ per cm³ at 300 K, up to 10²¹ at 600 K and up to 10²¹ at 900 K, and the second set's often at heavier doping and lower temperature too. Those values, of which some even have their sign reversed, hang on the gap, and on giving electrons and holes the same relaxation time. r²SCAN usually makes a gap too narrow. HSE06 gives these bands a gap of 0.11 eV.", "The bands have a gap of 0.05 eV, against an overlap of 0.18 eV without spin–orbit coupling. A narrow gap or an overlap can change much with the method, and these results with it.", "Within 0.3 eV of their top, the valence bands have maxima at X (3 valleys) and at a point near k = (0.5, 0.5, 0.45) (one valley, 0.05 eV lower). Here k is in the reciprocal axes of the conventional cell. Valleys with a barrier of under 15 meV between them count as one.", "If the real crystal has a gap, even HSE06 may leave it too narrow or closed, since the structure was relaxed without one, which can move the bonds that set it.", "The highest power factor is sought among the dopings of 10¹⁷ to 10²¹ per cm³ that give the coefficient the carriers' own sign, and leave the Fermi level within 0.5 eV of the gap. At 600 and 900 K it is still rising at one of those limits.", "The remaining notes are on the crystal's structure and ground state.", "The ground state's bands, in r²SCAN, touch or overlap only slightly, and that functional can close a real gap."]}, "run_times": {"this_property": ["r²SCAN+SOC single point with band energies, 2 runs (5 atoms, 686 k-points): 13 s (bands at 35 k-points) and 14 s (bands at 3 k-points) on 4 vCPUs (AMD EPYC).", "r²SCAN+SOC single point with band energies, 2 runs (5 atoms, 686 k-points): 9 s (bands at 77 k-points) and 12 s (bands at 119 k-points) on 16 vCPUs (AMD EPYC).", "BoltzTraP2, band interpolation and Boltzmann transport (5 atoms, 6 bands, 202 irreducible k-points): 20 s on 4 vCPUs (AMD EPYC).", "BoltzTraP2, band interpolation and search for valleys (5 atoms, 6 bands, 202 irreducible k-points): 24 s on 4 vCPUs (AMD EPYC).", "Together these used 10 vCPU-minutes."]}}